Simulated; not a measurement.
{"what": "the Si 2p and O 1s XPS lines at a defect", "defect": "a vacancy of O", "place": "1.4 Å into the amorphous SiO₂ from interface 1, Si(001) under SiO₂", "stack": "SiO₂ on Si(001) (model 2)", "series": ["XPS lines: the O vacancy in a stack of SiO₂ on Si(001) (model 2), by its depth at interface 1, Si(001) under SiO₂"], "model": "The clean cell has 257 atoms and is 12.2 × 12.2 Å in the plane. It repeats 18 Å of Si and 12 Å of amorphous SiO₂, with no vacuum. In the plane the Si has r²SCAN's lattice constant (a = 5.444 Å). The film is one small, fully bonded network of about 2.2 g/cm³, which stands in for the glass. The channel's atoms with one, two and three bonds to O number 5, 4 and 3 at interface 1, and 3, 4 and 5 at interface 2. The cell is one of 48 networks that were annealed by switching bonds under a model of springs, with six H atoms on chosen sorts of site. The learned potential PET-MAD relaxed the lowest, and r²SCAN chose among eight for a low energy, a clean gap, a small field in the channel and a usual density. The cell was aged until 47 anneals and pushes with PET-MAD proposed nothing that r²SCAN put 0.01 eV lower. r²SCAN then relaxed its atoms and its period. A real interface has many local structures, and this is only one.", "method": "XPS binding energies by ΔSCF in VASP 6.6.1, with plane waves to 420 eV and PAW potentials, in the screened hybrid HSE06, the meta-GGA r²SCAN and the GGA PBEsol, each self-consistent. A binding energy is the total energy with one core electron taken from one atom, less the ground state's, with the atoms held. The valence electrons relax about the hole. The hole is spherical and has no spin, and the other core electrons are frozen, so there are no multiplets, spin–orbit splittings, satellites or widths. The structures were relaxed beforehand in our DFT code's HSE06. The runs have the one k-point (¼, ¼, ¼). The electron leaves the cell, and the hole's periodic images are removed by this study's own solution of Komsa and Pasquarello's model, with the layers' calculated optical permittivities. That leaves a lone hole at its nearest interface, with the thick layer on each side going on for ever, and with any layer of under 8.5 Å between them as it is. No layer has free carriers. The defect has the lowest form that a search found near its site, from starts that were built by rule or proposed by learned potentials. It's named as it was built, and its bonds show what it became. Only a few of the added and near atoms have a hole. Most near ones were picked for a bond to an added atom or for the largest change of their potential in our DFT code, so they aren't typical. Each charge has the spin that a search for lower electronic states found in our DFT code, and keeps it with the hole. Of the charges that stayed at the defect, those given are up to three that HSE06 has lowest as the Fermi level crosses the gap of Si, with the one at its top, and the neutral one of a bare O vacancy. None under −4 was tried, and those over +4 only for some impurities and added protons. The defect's own images are removed by that model too, with static permittivities, and its cell is lined up with the clean stack at the far atoms. The PAW files are H, O and Si_GW. VASP's warning from BRMIX comes once, as a charged cell's run starts from neutral atoms' densities, and is harmless there. Where mixing didn't settle, a run went on by direct minimisation, and any error from FEXCP is that first try's.", "known_errors": "Against measurements, this study's HSE06 values (r²SCAN's at metals) were off on average by 0.32 eV (28.4%) in 55 shifts of atoms at interfaces or defects (with the right sign in 50 of the 51 of 0.3 eV or more), 0.33 eV (12.1%) in 16 shifts between layers (with the right sign in 16 of the 16 of 0.3 eV or more) and 0.42 eV (42% of a typical shift of 1 eV) in 38 lines counted from another element's or from a metal's Fermi level. Our marks are 25% with nine right signs in ten for each of the first two groups, and 0.5 eV for the third. By those, the first misses. Without GeO₂'s values, whose miss led us to change Ge's PAW file, the first group was 0.29 eV (26.6%) off, and the first misses. 49 more measured values have no calculated one. A measured peak's assignment to a bonding is itself often inferred, and some were measured on another shell, as Ga's and Ge's 3d. Of the shifts in the first two groups, Si's 36 were 0.20 eV (10.8%) off; O's 12 were 0.50 eV (32.1%) off. As a test of the frozen core, HSE06's shifts between gas molecules were set against all-electron ΔSCF in PySCF: Si 2p was, on average over 5 shifts, 0.26 eV (12%) too large; O 1s was, on average over 15 shifts, 0.02 eV (1%) off. In r²SCAN, a cell of twice the area moved six shifts in three clean stacks by up to 0.04 eV (4% of a shift of 1 eV), and a 4 × 4 mesh of k-points by up to 0.01. A shift between two layers includes this model's interface dipole. Its error can only be judged from the band offsets, which have the functional's own error too. In our DFT code's HSE06 its barrier for holes from Si into amorphous SiO₂, as a mean over its interfaces, is 0.73 eV (16%) under the median of 4 laboratories' measurements. Over this study's defects the size checks average 0.02, 0.03 and 0.07 eV at charges 0, ±1 and ±2 (about 9, 3 and 6% of the initial-state changes), though far-reaching forms have none. At ±3 and ±4, where few have one, the correction for the defect's images averages 0.4 eV (25%). No higher charge has one, so those are the least sure. ", "conventions": "A shift is positive where the binding energy is higher, and counts from a layer's mean line in the clean stack: Si 2p from that of the Si and O 1s from that of the amorphous SiO₂. A mean line is that of the layer's regular inner atoms, with their mean initial state and the mean screening of up to three of them. A shift's initial-state part is that of the core's Kohn–Sham level in the ground state, and its final-state part is the rest, which comes from how the hole is screened. Each binding energy is calculated as a difference from the same line in a gas, and put on an absolute scale by the measured Si 2p at 107.3 eV in SiH₄ (as given in Ozaki, arXiv:1607.05544, 2016) and O 1s at 539.9 eV in H₂O (as given in Huang, J. Chem. Theory Comput., 20, 7990, 2024). A shift uses no measured value. The valence edge of Si is its bulk's, at the layer's middle in the clean stack, in each functional's own bands, and a crystal's includes spin–orbit coupling. Its distance from this cell's last filled level is our DFT code's, with r²SCAN's for PBEsol. A measurement from the Fermi level is higher by that level's height over the edge. An IAO charge is an atom's charge in our DFT code's intrinsic atomic orbitals, in HSE06, without the hole. Atoms keep their numbers in the clean stack. A depth counts from the plane that divides two layers, which an interface's own atoms can lie on either side of. Both interfaces are Si(001) under SiO₂. Added atoms follow the last. A change is an atom's binding energy with the defect, less its own in the clean stack. Places in Å count from the defect's centre, with z across the layers. A size check is what a cell of twice the area, relaxed again, would add to a line's initial-state part, going by the potential at that atom in our DFT code's HSE06. The values don't include it.", "mean_lines_of_the_clean_stack": [{"line": "Si 2p", "layer": "Si", "inner_atoms": 90, "of_which_a_hole_counts_in_the_mean": 1, "shift_eV": "the zero", "Si 2p binding energy from the valence edge of Si, eV": {"HSE06": 99.14, "r²SCAN": 99.29, "PBEsol": 99.61}, "standard_deviation_of_their_initial_state_shifts_in_PBEsol_eV": 0.09, "slope_of_the_layer's_initial_state_shifts_along_z_in_PBEsol_eV_per_nm": -0.01, "part of the line that is screening by the other layers, in the continuum model, eV": 0.02}, {"line": "Si 2p", "layer": "amorphous SiO₂", "inner_atoms": 15, "of_which_a_hole_counts_in_the_mean": 3, "shift_eV": {"HSE06": 4.08, "r²SCAN": 4.19, "PBEsol": 3.8}, "Si 2p binding energy from the valence edge of Si, eV": {"HSE06": 103.22, "r²SCAN": 103.48, "PBEsol": 103.42}, "standard_deviation_of_their_initial_state_shifts_in_PBEsol_eV": 0.16, "slope_of_the_layer's_initial_state_shifts_along_z_in_PBEsol_eV_per_nm": 0.08, "part of the line that is screening by the other layers, in the continuum model, eV": -0.25}, {"line": "O 1s", "layer": "amorphous SiO₂", "inner_atoms": 32, "of_which_a_hole_counts_in_the_mean": 3, "shift_eV": "the zero", "O 1s binding energy from the valence edge of Si, eV": {"HSE06": 532.24, "r²SCAN": 532.57, "PBEsol": 532.74}, "standard_deviation_of_their_initial_state_shifts_in_PBEsol_eV": 0.11, "slope_of_the_layer's_initial_state_shifts_along_z_in_PBEsol_eV_per_nm": 0.08, "part of the line that is screening by the other layers, in the continuum model, eV": -0.23}], "the_same_atoms_in_the_clean_stack": [{"atom": "Si131", "place": "0.1 Å into the amorphous SiO₂ from interface 1", "bonds_angstrom": {"O191": 1.619, "O221": 1.636, "Si128": 2.311, "Si123": 2.415}, "iao_charge": 1.05, "Si 2p shift, eV": {"HSE06": 1.83, "r²SCAN": 1.87, "PBEsol": 1.66}, "parts_of_PBEsol's_shift_eV": {"initial_state": 0.85, "final_state": 0.81}}, {"atom": "Si154", "place": "2.8 Å into the amorphous SiO₂ from interface 1", "bonds_angstrom": {"O235": 1.601, "O191": 1.605, "O189": 1.606, "O201": 1.613}, "iao_charge": 1.85, "Si 2p shift, eV": {"HSE06": 3.84, "r²SCAN": 3.95, "PBEsol": 3.55}, "parts_of_PBEsol's_shift_eV": {"initial_state": 1.41, "final_state": 2.14}}, {"atom": "O189", "place": "2.5 Å into the amorphous SiO₂ from interface 1", "bonds_angstrom": {"Si154": 1.606, "Si161": 1.611}, "bond_angles_degrees": [162], "iao_charge": -0.94, "O 1s shift, eV": {"HSE06": -0.21, "r²SCAN": -0.21, "PBEsol": -0.22}, "parts_of_PBEsol's_shift_eV": {"initial_state": -0.03, "final_state": -0.19}}], "with_the_defect": [{"charge": "0", "net_spin_moment_mu_B": 0, "Fermi levels at which our DFT code's HSE06 has it lowest of the charges that stayed at the defect, in eV over the valence edge of Si where that layer comes nearest, in a gap of 1.13 eV": [0.0, 1.13], "place": "1.4 Å into the amorphous SiO₂ from interface 1", "new_bonds_angstrom": {"Si131–Si154": 2.44}, "atoms_with_a_hole": [{"atom": "Si131", "which": "1.4 Å from the defect's centre", "place": "0.3 Å into the amorphous SiO₂ from interface 1", "bonds_angstrom": {"O221": 1.657, "Si128": 2.328, "Si154": 2.437, "Si123": 2.472}, "iao_charge": 0.44, "Si 2p shift, eV": {"HSE06": 1.22, "r²SCAN": 1.21, "PBEsol": 1.1}, "parts_of_PBEsol's_shift_eV": {"initial_state": 0.61, "final_state": 0.49}, "change_eV": {"HSE06": -0.61, "r²SCAN": -0.66, "PBEsol": -0.56}, "parts_of_PBEsol's_change_eV": {"initial_state": -0.24, "final_state": -0.32}, "size_check_eV": 0.01}, {"atom": "Si154", "which": "1.1 Å from the defect's centre", "place": "2.3 Å into the amorphous SiO₂ from interface 1", "bonds_angstrom": {"O235": 1.618, "O189": 1.621, "O201": 1.621, "Si131": 2.437}, "iao_charge": 1.48, "Si 2p shift, eV": {"HSE06": 2.96, "r²SCAN": 3.02, "PBEsol": 2.71}, "parts_of_PBEsol's_shift_eV": {"initial_state": 1.35, "final_state": 1.36}, "change_eV": {"HSE06": -0.88, "r²SCAN": -0.93, "PBEsol": -0.84}, "parts_of_PBEsol's_change_eV": {"initial_state": -0.07, "final_state": -0.77}, "size_check_eV": 0.0}, {"atom": "O189", "which": "2.2 Å from the defect's centre", "place": "2.0 Å into the amorphous SiO₂ from interface 1", "bonds_angstrom": {"Si161": 1.616, "Si154": 1.621}, "bond_angles_degrees": [171], "iao_charge": -0.93, "O 1s shift, eV": {"HSE06": -0.42, "r²SCAN": -0.41, "PBEsol": -0.43}, "parts_of_PBEsol's_shift_eV": {"initial_state": 0.11, "final_state": -0.54}, "change_eV": {"HSE06": -0.21, "r²SCAN": -0.21, "PBEsol": -0.21}, "parts_of_PBEsol's_change_eV": {"initial_state": 0.13, "final_state": -0.34}, "size_check_eV": 0.0}], "near_atoms_angstrom": {"Si154": [-0.5, -0.03, 0.96], "Si131": [0.83, 0.11, -1.07], "O189": [-2.09, 0.0, 0.63], "O201": [-0.1, -1.44, 1.65], "O235": [-0.28, 1.09, 2.12], "O221": [2.3, 0.75, -0.64], "Si128": [0.05, 1.48, -2.78], "Si7": [0.34, -2.94, 1.3], "Si123": [1.21, -1.95, -2.38], "O190": [-0.55, -3.45, 0.03], "Si161": [-3.65, 0.3, 0.32], "O238": [-0.62, 2.88, -2.21], "O219": [1.92, -2.99, 0.95], "H132": [1.61, -3.1, -1.53], "Si163": [-0.63, 2.35, 3.05], "O183": [-3.73, 0.51, -1.28], "Si157": [-2.13, -3.46, -0.4]}, "PBEsol's initial-state changes of the near atoms' lines, with no hole, eV": {"Si154 2p": -0.07, "Si131 2p": -0.24, "O189 1s": 0.13, "O201 1s": 0.01, "O235 1s": 0.07, "O221 1s": 0.02, "Si128 2p": 0.11, "Si7 2p": 0.01, "Si123 2p": 0.14, "O190 1s": 0.0, "Si161 2p": 0.04, "O238 1s": -0.04, "O219 1s": -0.05, "Si163 2p": 0.1, "O183 1s": -0.1, "Si157 2p": 0.0}}], "agreement_of_the_functionals_on_the_changes": {"margin": 0.1, "all methods": {"on_each_atom's_sign": {"agree": 3, "disagree": 0}, "on_each_pair's_order": {"agree": 3, "disagree": 0}}, "r²SCAN against HSE06": {"on_each_atom's_sign": {"agree": 3, "disagree": 0}, "on_each_pair's_order": {"agree": 3, "disagree": 0}, "mean_difference": -0.0333, "mean_absolute_difference_as_percent_of_the_mean_size": 5.9, "mean_absolute_difference_in_changes_between_atoms_as_percent_of_their_mean_size": 7.5}, "PBEsol against HSE06": {"on_each_atom's_sign": {"agree": 3, "disagree": 0}, "on_each_pair's_order": {"agree": 3, "disagree": 0}, "mean_difference": 0.03, "mean_absolute_difference_as_percent_of_the_mean_size": 5.3, "mean_absolute_difference_in_changes_between_atoms_as_percent_of_their_mean_size": 7.5}}, "median minutes for one hole on 32 CPUs, with each functional starting from the last one's orbitals": {"PBEsol": 3.9, "r²SCAN": 3.9, "HSE06": 18.1}, "run_times": ["single points of the ground state in VASP, in PBEsol, then r²SCAN, then HSE06, 2 runs (256 to 257 atoms): 2,141 to 2,164 s each on 32 vCPUs (AMD EPYC).", "single points with a core hole in VASP, in PBEsol, then r²SCAN, then HSE06, 13 runs (256 to 257 atoms): 1,165 to 2,345 s each on 32 vCPUs (AMD EPYC, Intel Xeon)."]}